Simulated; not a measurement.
{"formula": "La2MoO6", "space_group": "I-42m", "property": "surface energy and band edges", "of": {"face": "(1 0 3)", "termination": "O, with O at 0.60 Å and LaO at 1.32 Å beneath it as cut"}, "method": {"name": "r²SCAN on a slab", "program": "dft"}, "notes": ["The cut breaks 9.0 La–O (2.43 to 2.46 Å) bonds per nm², for the two new faces together.", "The slab is bare and stoichiometric. A learned potential (PET-OMat) chose its cut and starting positions, from which r²SCAN relaxed it.", "The remaining notes are on the crystal's structure and ground state.", "A real form can lie above another if it is made at high pressure or temperature. DFT can also misrank two forms, as r²SCAN puts rutile above anatase, and hcp Co above bcc.", "In a wide-gap oxide of Ti, V, Nb, Ta, Mo or W, the gap in r²SCAN is typically 0 to 15% below the measured edge of absorption, by our tests."], "caution": "Some of these results are doubtful; see the notes after them.", "values": {"surface_energy_J_per_m2": null, "ionisation_energy_eV": null, "electron_affinity_eV": null}, "structure": {"cell": {"a": 4.289, "c": 16.211}, "sites": [["La", "4e", 0, 0, 0.3202], ["Mo", "2a", 0, 0, 0], ["O", "4d", 0, 0.5, 0.25], ["O", "8i", 0.231, 0.231, 0.0662]], "relaxed_in": "r²SCAN", "starting_structure": "a calculated one from the Materials Project", "slab": {"atoms": 36, "thickness_A": 13.4, "surface_cell": {"a": 4.29, "b": 10.57, "gamma": 101.7}}}, "ground_state": {"method": "r²SCAN", "program": "dft", "energy_above_hull_meV_per_atom": 84, "magnetic_order": "none"}, "notes_on_the_results": {"notes": ["More than 3.5 Å below the face, neighbouring atoms move 0.9 Å against each other as the slab relaxes, so it may no longer be a piece of this crystal. So its figures are unreliable, and none is given as a value.", "The remaining notes are on the crystal's structure and ground state.", "The crystal lies 84 meV per atom above another structure of this formula, one from the Materials Project in space group I4_1/acd."], "on_the_method": {"known_error": "None applies, since it gives no value."}}, "run_times": {"this_property": ["The learned potential PET-OMat, first guess at the structure, which DFT may not use (9 atoms): 12 s on 4 vCPUs (AMD EPYC).", "The learned potential PET-OMat, screening and relaxations of candidate slabs, 3 runs (at most 128 atoms): from 77 s (1 face) to 12 min (12 faces) on 16 vCPUs (AMD EPYC), summing to 16 min.", "r²SCAN relaxation in a fixed cell, 5 runs (cell with vacuum): from 19 s (27 atoms, 8 k-points, 7 steps) to 1.8 min (36 atoms, 8 k-points, 23 steps) on 16 vCPUs, summing to 4.5 min.", "r²SCAN single point, 4 runs (cell with vacuum): from 24 s (45 atoms, 15 k-points) to 54 s (81 atoms, 10 k-points) on 16 vCPUs, summing to 2.5 min.", "r²SCAN single point, 6 runs: from 8 s (9 atoms, 90 k-points) to 53 s (54 atoms, 3 k-points, cell with vacuum) on 4 vCPUs, summing to 2.5 min.", "r²SCAN single point with band energies, 2 runs (cell with vacuum): 64 s (45 atoms, 15 k-points, bands at 32 k-points) and 2.0 min (81 atoms, 10 k-points, bands at 15 k-points) on 16 vCPUs (AMD EPYC).", "r²SCAN single point with band energies (9 atoms, 75 k-points, bands at 1 k-point): 4 s on 4 vCPUs (AMD EPYC).", "HSE06 single point with band energies (9 atoms, 75 k-points, bands at 5 k-points): 16 s on 16 vCPUs (AMD EPYC).", "HSE06 single point, 2 runs (cell with vacuum): 5.3 min (27 atoms, 9 k-points) and 29 min (54 atoms, 3 k-points) on 16 vCPUs.", "Together these used 17 vCPU-hours.", "These runs were for 3 cuts of its faces together."]}}